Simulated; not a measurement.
{"formula": "NbCoGa5", "space_group": "P4/mmm", "property": "relaxed structure and formation energy", "method": {"name": "r²SCAN", "program": "dft", "known_error": "On alloys and other crystals with few anions or none in our tests, it missed measured formation enthalpies by 0.05 eV per atom and volumes by 1.5% on average. Its competing phases and elements may have used any of our builds. Put on one zero, their energies agreed within 0.13 meV per atom in nine of ten, but about one magnetic run in fifty ended in another state."}, "notes": ["A learned potential took the relaxation's first steps, and DFT finished it. No distortion of lower symmetry was looked for, except any that an order of spins or orbitals brings, so the crystal may be unstable against one.", "The hull is built from a list of measured and predicted phases of these elements, in the same method. Most of those were relaxed by a learned potential and then loosely by DFT, which in a few left the potential's cell as it was.", "In our tests the cohesive energies of 22 transition metals missed by 0.4 eV per atom on average, and a compound carries its elements' errors in proportion.", "The states at the Fermi level are averaged over about 0.1 eV.", "A label such as Ga1 counts that element's sites, in the structure's order.", "The formation energy is relative to bcc Nb, ferromagnetic fcc Co (lower in r²SCAN than its usual form) and α-Ga.", "Our list of phases has no other structure of this formula, so none was compared.", "r²SCAN puts the magnetic metals Cr, Fe and Co too low in energy beside many of their compounds, so one that has been made can seem unstable, most of all where that element is among its competing phases. In our tests, the formation energies of CoSb, Co₂P, Zr₂Co, HfCo₂, FeGe, FeSi and Cr₃Si lay about 0.1 to 0.2 eV per atom above measured ones, but those of Pt's alloys with Cr or Fe (CrPt₃, FePt, FePt₃ and Fe₃Pt) lay about as far below."], "values": {"formation_energy_eV_per_atom": -0.21, "energy_above_hull_meV_per_atom": 76, "cohesive_energy_eV_per_atom": 3.83, "band_gap_eV": 0.0, "states_at_fermi_level_per_eV_per_atom": 0.42, "unenhanced_sommerfeld_coefficient_mJ_per_K2_per_mol_of_atoms": 0.99, "density_g_per_cm3": 7.83, "volume_Å3_per_atom": 15.16, "magnetic_order": "none", "dimensions_of_bonding": 3, "is_polar": false, "nearest_neighbours_Å": {"Co–Ga": 2.4, "Ga–Ga": 2.57, "Nb–Ga": 2.8}, "neighbours": {"Nb": "12 Ga (8 at 2.80 and 4 at 2.88 Å)", "Co": "8 Ga at 2.40 Å [cube]", "Ga1": "8 Ga at 2.80 Å and 4 Nb at 2.88 Å [cuboctahedron]", "Ga2": "2 Co at 2.40 Å, 7 Ga (1 at 2.57, 2 at 2.80 and 4 at 2.88 Å) and 2 Nb at 2.80 Å"}, "shortest_distances_of_other_pairs_Å": {"Nb–Co": 3.21}, "lowest_mixture_of_other_formulas": [{"formula": "NbGa3", "space_group": "I4/mmm", "share_of_atoms": 0.571, "formation_energy_eV_per_atom": -0.348, "structure_is_from": "the Materials Project"}, {"formula": "CoGa2", "space_group": "P4/mmm", "share_of_atoms": 0.429, "formation_energy_eV_per_atom": -0.204, "structure_is_by_analogy": true}], "energy_above_that_mixture_meV_per_atom": 76}, "structure": {"cell": {"a": 4.067, "c": 6.417}, "sites": [["Nb", "1a", 0, 0, 0], ["Co", "1b", 0, 0, 0.5], ["Ga", "1c", 0.5, 0.5, 0], ["Ga", "4i", 0, 0.5, 0.2999]], "relaxed_in": "r²SCAN", "before_relaxation": {"source": "a calculated one from the Alexandria database", "space_group": "P4/mmm", "cell": {"a": 4.104, "c": 6.503}, "sites": [["Nb", "1a", 0, 0, 0], ["Co", "1b", 0, 0, 0.5], ["Ga", "1c", 0.5, 0.5, 0], ["Ga", "4i", 0, 0.5, 0.2992]]}}, "notes_on_the_results": {"notes": ["No lower state came from starting with parallel or opposed spins. The first, coarse run had moments, which died in the relaxation."]}, "run_times": {"relaxation_and_ground_state": ["The learned potential PET-OMat, first guess at the structure, which DFT may not use (7 atoms): 8 s on 4 vCPUs (AMD EPYC).", "r²SCAN single point, 10 runs: from 5 s (7 atoms, 294 k-points, light settings) to 25 s (14 atoms, 144 k-points, spin-polarised, light settings) on 4 vCPUs (AMD EPYC), summing to 2.1 min.", "r²SCAN relaxation, 3 runs (7 atoms): from 6 s to 13 s (both of those: 384 k-points, spin-polarised, 5 steps) on 16 vCPUs (AMD EPYC), summing to 27 s.", "r²SCAN single point with band energies (7 atoms, 392 k-points, bands at 193 k-points): 7 s on 4 vCPUs (AMD EPYC).", "Together these used 17 vCPU-minutes."]}}